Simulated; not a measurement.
{"formula": "Ni9Al2As", "space_group": "P4/mmm", "property": "Bader charges", "method": {"name": "r²SCAN, with Bader's analysis of the density", "program": "our DFT code", "known_error": "In our tests on over 100 crystals, our DFT code's and VASP's mean charges of an element differed by 0.01 e in the median, and by about 0.3 e at most, in perchlorates, where our DFT code's match a calculation with all the electrons."}, "notes": ["Sites are numbered by element in the order of the structure's list, and are given only where an element's atoms differ by 0.05 e or more.", "A Bader charge is not an oxidation state: in a salt it's usually smaller, and in an alloy it also counts how the atoms share the space.", "Our own script averages the atoms' charges, and gives any maximum of the density on a bond between two like atoms of a non-metal or metalloid to those atoms.", "Electrons between the atoms, as in an electride, count as an atom's unless the density has a maximum there."], "caution": "The crystal's structure or ground state is in some doubt; see the notes after the results.", "values": {"mean_charges_e": {"Ni": -0.44, "Al": 2.05, "As": -0.15}, "charges_of_unlike_sites_e": {"Ni1": 0.02, "Ni2": -0.71, "Ni3": -0.66, "Ni4": -0.31}, "mean_basin_volumes_Å3": {"Ni": 12.0, "Al": 5.0, "As": 13.8}}, "structure": {"cell": {"a": 3.523, "c": 10.645}, "sites": [["Ni", "1a", 0, 0, 0], ["Ni", "2e", 0, 0.5, 0.5], ["Ni", "2g", 0, 0, 0.333], ["Ni", "4i", 0, 0.5, 0.1676], ["Al", "2h", 0.5, 0.5, 0.3363], ["As", "1c", 0.5, 0.5, 0]], "relaxed_in": "r²SCAN", "starting_structure": "a calculated one from the Alexandria database"}, "ground_state": {"method": "r²SCAN", "program": "our DFT code", "energy_above_hull_meV_per_atom": 17, "magnetic_order": "antiferromagnetic", "kind_of_order_is_decided_in_this_method": false}, "notes_on_the_results": {"notes": ["The remaining notes are on the crystal's structure and ground state.", "The magnetic order is undecided, since the lowest states are too close to rank with confidence. DFT often gives a metal weak moments that the real one lacks, so this one's may not be real."]}, "run_times": {"this_property": ["Our DFT code, r²SCAN single point with Bader charges (24 atoms, 392 k-points, spin-polarised): 2.0 min on 16 vCPUs (AMD EPYC)."]}}